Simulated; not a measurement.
{"formula": "Rb3AsF6", "space_group": "R3", "property": "effective masses", "method": {"name": "r²SCAN without spin–orbit coupling or phonons, as the bare bands' conductivity masses, averaged over each edge's carriers at 300 K", "program": "The DFT code and BoltzTraP2 26.3.1", "known_error": "We have no test on bands as narrow as its holes', whose masses depend strongly on the functional, and whose real carriers often hop as small polarons, while in our tests the electrons' masses of 12 semiconductors were 8% off HSE06's."}, "notes": ["A carrier's mass is the harmonic mean over directions.", "The distance to the next band is the least at one k-point, among the states within 0.1 eV of the edge.", "Coordinates of k are in the reciprocal axes of the conventional cell.", "The remaining notes are on the crystal's structure and ground state.", "The gap of a halide in r²SCAN is typically 25 to 35% too narrow, by our tests."], "caution": "The crystal's structure or ground state is in some doubt; see the notes after the results.", "values": {"electron_mass_mₑ": 2.2, "electron_masses_by_direction_mₑ": {"in the ab plane": 2.9, "along c": 1.6}, "electron_density_of_states_mass_mₑ": 5.7, "effective_density_of_conduction_states_at_300_K_per_cm3": 3.5e+20, "conduction_bottom_at": "zone-boundary point k = (0.5, 0, 0.5)", "distance_to_the_next_conduction_band_eV": 0.54, "hole_mass_mₑ": 16, "hole_masses_by_direction_mₑ": {"in the ab plane": 14, "along c": 21}, "hole_density_of_states_mass_mₑ": 20, "effective_density_of_valence_states_at_300_K_per_cm3": 2.3e+21, "valence_top_at": "zone-boundary point k = (0.5, 0, 0.5)", "distance_to_the_next_valence_band_eV": 1.76}, "structure": {"cell": {"a": 6.717, "c": 15.075}, "sites": [["Rb", "3a", 0, 0, 0], ["Rb", "3a", 0, 0, 0.2464], ["Rb", "3a", 0, 0, 0.4931], ["As", "3a", 0, 0, 0.7536], ["F", "9b", 0.0476, 0.8086, 0.8311], ["F", "9b", 0.0638, 0.3277, 0.3627]], "relaxed_in": "r²SCAN", "starting_structure": "a calculated one from the Open Quantum Materials Database"}, "ground_state": {"method": "r²SCAN", "program": "dft", "energy_above_hull_meV_per_atom": 61, "magnetic_order": "none"}, "notes_on_the_results": {"notes": ["The remaining notes are on the crystal's structure and ground state.", "Learned potentials relaxed some other structures of this formula and put them higher, and DFT didn't calculate them, so one may still be lower."]}, "run_times": {"this_property": ["r²SCAN single point with band energies (10 atoms, 4×4×4 k-mesh, bands at 60 k-points): 15 s on 4 vCPUs (Intel Xeon).", "r²SCAN single point with band energies, 4 runs (10 atoms, 4×4×4 k-mesh): from 15 s (bands at 290 k-points) to 28 s (bands at 320 k-points) on 16 vCPUs (Intel Xeon), summing to 77 s.", "BoltzTraP2, band interpolation and Boltzmann transport (10 atoms, 3 bands, 580 irreducible k-points): 5 s on 4 vCPUs (AMD EPYC).", "Together these used 22 vCPU-minutes."]}}